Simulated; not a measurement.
{"formula": "Ag2SnGeS4", "space_group": "Pmn2_1", "property": "point defect", "of": {"defect": "S vacancy", "site": ["S", "4b", 0.2037, 0.1863, 0.5945]}, "method": {"name": "HSE06 supercell at one k-point, with the atoms held where r²SCAN left them after a search in PBEsol, and corrected for its size", "program": "VASP 6.6.1, with our DFT code for the band gap and the permittivities, our DFT code for the step to the valence-band top, and pydefect 0.10.1 for the correction", "known_error": "Seven anion vacancies' levels were 0.5 eV from measured ones on average. Any check of this hybrid's levels against measurement, here or in the notes, used r²SCAN's step from the supercell's highest filled level to the valence-band top. None was repeated with the hybrid's own step, which is used here. That step is calculated in our DFT code, and is taken to be the same in VASP."}, "notes": ["Charges from +2 to 0 were calculated, in a supercell of 64 atoms whose images lie 12.5 Å apart. There, at one mean-value k-point, away from Γ, VASP relaxed nine defect structures with PBEsol, and then, with r²SCAN, the best at each charge that the defect held. A relaxation stops, often at its first step in the second functional, once it is predicted to gain under 4 meV more in the first or 8 meV in the second, and that gain is counted. One that runs out of steps may have up to 50 meV left. The size correction (after Kumagai and Oba) uses a static permittivity of 10 to 25 by axis. Of three sites it is on the one that is lowest at a charge of +2, by 0.22 and 0.44 eV in PBEsol. Its other charges were started only there, and on another site its levels may differ.", "Only the nearest neighbours are listed, so longer bonds may be left out.", "The remaining notes are on the crystal's structure and ground state.", "r²SCAN puts Cu's and Ag's filled d levels too high, so such a compound's gap is typically 0.6 to 1.1 eV too narrow, and can close."], "caution": "Some of these results are doubtful; see the notes after them.", "structure": {"cell": {"a": 9.177, "b": 6.549, "c": 6.229}, "sites": [["Ag", "4b", 0.2464, 0.2007, 0], ["Sn", "2a", 0, 0.7357, 0.0324], ["Ge", "2a", 0, 0.3385, 0.4964], ["S", "2a", 0, 0.347, 0.1324], ["S", "2a", 0, 0.663, 0.6123], ["S", "4b", 0.2037, 0.1863, 0.5945]], "relaxed_in": "r²SCAN", "starting_structure": "a calculated one from the Alexandria database"}, "values": {"host_band_gap_eV": 2.19, "stable_charges": [2, 0], "further_charges_may_be_stable": true, "transition_levels": [{"charges": "+2/0", "above_valence_band_eV": 0.29, "below_conduction_band_eV": 1.9}]}, "ground_state": {"method": "r²SCAN", "program": "our DFT code", "energy_above_hull_meV_per_atom": 11, "magnetic_order": "none"}, "notes_on_the_results": {"notes": ["VASP then ran HSE06 on three of the defect's structures and on the perfect cell, with the atoms held. Those are the states that were stable in r²SCAN or might become so, and the hybrid hasn't tested any other charge. The valence-band top is the perfect cell's highest level, moved by HSE06's own step from its k-point to the true top, and the gap of 2.2 eV is HSE06's by our DFT code. These values leave out spin–orbit coupling, which narrows the ground state's gap by 0.02 eV. The step from the perfect cell's highest filled level to the valence-band top is 0.41 eV, by two HSE06 runs in our DFT code on r²SCAN's structures: the perfect supercell at its one k-point, and the crystal's own cell on a k-mesh. Having only one k-point shifts that level, usually downwards through the exact exchange, and counting the step from it cancels that error.", "As the Fermi level rises through the gap, the defect's charge seems to go from +2 to 0. (+2/0) lies 0.29 eV above the valence-band top and 1.90 eV below the conduction-band bottom. It takes more than one electron at once (negative U), and there the charge +1 lies 0.39 eV higher. No negative state was found to be stable in the gap.", "Counting from the valence-band top, the study from r²SCAN's energies, in the same gap, has (+2/0) at 0.32 eV.", "At a charge of +2, one Ge atom nearby moves 1.0 Å away from the site, and then has 3 S at 2.12 to 2.20 Å. At a charge of 0, its nearest Ge (at first 2.21 Å away) moves about 0.45 Å inwards, and its 2 nearest Ag (at first 2.56 to 2.64 Å away) move about 0.5 Å outwards.", "No run was made at a negative charge, since the search stops where PBEsol shows no level of the defect's own for more electrons, so such a state isn't ruled out. That near the valence-band top, and at so high a charge, (+2/0) may not lie in the gap at all, given the error of the correction for the cell's size.", "The study in r²SCAN has these doubts, which the hybrid hasn't tested. A separate search, for the crystal's doping limits, found this defect lower, with a formation energy at the valence-band top of 3.81 eV at a charge of −2, though perhaps on another site. So a stable charge or a level may be missing or wrong here."]}, "run_times": {"this_property": ["Our DFT code, r²SCAN single point (16 atoms, 24 k-points): 12 s on 4 vCPUs (AMD EPYC).", "Our DFT code, HSE06 single point with band energies (16 atoms, 24 k-points, bands at 9 k-points): 3.4 min on 16 vCPUs (AMD EPYC).", "Our DFT code, r²SCAN single point with band energies (16 atoms, 64 k-points, bands at 4 k-points): 21 s on 4 vCPUs (Intel Xeon).", "Our DFT code, r²SCAN DFPT Γ-point phonons, permittivity and Born charges with their ground state (16 atoms, 36 k-points, 567-point k-mesh for the density and further k-points of its own for the field's response): 5.6 min on 16 vCPUs (AMD EPYC).", "pydefect, finite-size charge corrections, 10 runs: 1 to 3 s each on 4 vCPUs (AMD EPYC), summing to 21 s.", "Our DFT code, HSE06 single point of the perfect supercell for the step to the valence-band top (64 atoms, 1 k-point): 39 s on 16 vCPUs (Intel Xeon).", "Our DFT code, HSE06 single point with band edges for the step to the valence-band top (16 atoms, 48 k-points): 47 s on 16 vCPUs (Intel Xeon).", "Its runs, timed or not, include those on the perfect crystal, and the semilocal search for the defect's structures."]}}